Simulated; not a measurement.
{"formula": "MnFeGe", "space_group": "P-3m1", "property": "phonon spectrum", "method": {"name": "harmonic phonons by finite displacements in r²SCAN", "program": "Our DFT code for the forces and phonopy 4.13 for the interpolation, with our own scripts for the force constants and sums", "known_error": "In our tests of r²SCAN, 11 of 136 crystals with a measured structure had an imaginary mode, and in 7 crystals whose lowest mode was at 20i to 73i cm⁻¹, VASP's lay within 9 cm⁻¹ of it."}, "notes": ["Those differ slightly, which adds to the error of any difference between the runs, and can by itself fail a check.", "The electrons are smeared by 0.15 eV, which weakens any anomaly that comes from the Fermi surface.", "The zone's boundary is listed only where a wave doubles the cell.", "The forces are those of its calculated ferrimagnetic order at 0 K.", "r²SCAN can invent an imaginary mode in a magnetic metal: in our test it gave a stable ferromagnet (hcp Co) a large one, in two programs.", "The k-points can move a metal's low modes far: in our tests a denser mesh raised one by half in one metal, and made a large imaginary one real in another.", "A negative frequency is an imaginary one.", "The remaining notes are on the crystal's structure and ground state.", "r²SCAN puts the magnetic metals Cr, Fe and Co too low in energy beside many of their compounds, so one that has been made can seem unstable, most of all where that element is among its competing phases.", "r²SCAN can give a metal moments that are too large, or that the real one lacks, and can choose the wrong order.", "r²SCAN's large moments on Mn made several metals' volumes over 5% too large in our tests."], "caution": "Some of these results are doubtful; see the notes after them.", "structure": {"cell": {"a": 4.132, "c": 5.325}, "sites": [["Mn", "1a", 0, 0, 0], ["Mn", "1b", 0, 0, 0.5], ["Fe", "2d", "1/3", "2/3", 0.2014], ["Ge", "2d", "1/3", "2/3", 0.7387]], "relaxed_in": "r²SCAN", "starting_structure": "a calculated one from the Open Quantum Materials Database"}, "values": {"has_imaginary_modes": null, "highest_frequency_cm-1": 296, "optical_frequencies_at_gamma_cm-1": [130, 130, 154, 154, 160, 161, 198, 219, 220, 220, 247, 274, 274, 277, 277], "frequencies_at_zone_boundary_cm-1": {"L": [-5, 72, 113, 118, 145, 153, 155, 184, 187, 190, 192, 208, 232, 241, 245, 258, 282, 283], "A": [69, 69, 78, 90, 90, 110, 175, 175, 175, 190, 214, 214, 232, 234, 276, 276, 277, 277], "M": [106, 116, 117, 120, 122, 133, 140, 172, 176, 196, 207, 214, 218, 234, 249, 273, 276, 289]}, "dispersion_cm-1": {"(ζ, 0, 0)": {"ζ = 0": [0, 0, 0, 130, 130, 154, 154, 160, 161, 198, 219, 220, 220, 247, 274, 274, 277, 277], "ζ = 1/8*": [30, 34, 63, 128, 132, 150, 156, 158, 161, 200, 208, 214, 228, 247, 272, 274, 277, 280], "ζ = 1/4*": [59, 66, 114, 125, 138, 145, 152, 159, 162, 190, 201, 205, 237, 242, 270, 272, 274, 284], "ζ = 3/8*": [87, 96, 121, 122, 133, 144, 149, 161, 178, 188, 195, 207, 226, 245, 256, 273, 274, 288], "ζ = 1/2": [106, 116, 117, 120, 122, 133, 140, 172, 176, 196, 207, 214, 218, 234, 249, 273, 276, 289]}, "(ζ, ζ, 0)": {"ζ = 0": [0, 0, 0, 130, 130, 154, 154, 160, 161, 198, 219, 220, 220, 247, 274, 274, 277, 277], "ζ = 1/6*": [62, 79, 119, 132, 140, 142, 151, 162, 163, 186, 189, 214, 238, 241, 260, 272, 282, 282], "ζ = 1/4*": [88, 109, 118, 128, 129, 139, 159, 165, 167, 182, 206, 223, 232, 234, 249, 259, 277, 292], "ζ = 1/3*": [104, 110, 110, 131, 131, 135, 158, 161, 161, 209, 209, 217, 235, 235, 247, 247, 270, 296], "ζ = 1/2": [106, 116, 117, 120, 122, 133, 140, 172, 176, 196, 207, 214, 218, 234, 249, 273, 276, 289]}, "(0, 0, ζ)": {"ζ = 0": [0, 0, 0, 130, 130, 154, 154, 160, 161, 198, 219, 220, 220, 247, 274, 274, 277, 277], "ζ = 1/8*": [20, 20, 27, 124, 124, 151, 158, 158, 167, 197, 219, 219, 220, 247, 275, 275, 277, 277], "ζ = 1/4*": [40, 40, 50, 112, 112, 136, 166, 166, 172, 193, 217, 217, 221, 245, 275, 275, 277, 277], "ζ = 3/8*": [58, 58, 69, 99, 99, 120, 172, 172, 175, 190, 215, 215, 226, 240, 276, 276, 277, 277], "ζ = 1/2": [69, 69, 78, 90, 90, 110, 175, 175, 175, 190, 214, 214, 232, 234, 276, 276, 277, 277]}}, "density_of_states": {"bin_width_cm-1": 20, "percent_of_modes": [0, 1, 2, 3, 4, 7, 9, 11, 10, 9, 9, 9, 7, 11, 7], "percent_imaginary": 0.7}, "mean_frequency_cm-1": null, "zero_point_energy_meV_per_atom": null, "vibrational_entropy_J_per_K_mol_atoms": null, "isochoric_heat_capacity_J_per_K_mol_atoms": null}, "ground_state": {"method": "r²SCAN", "program": "our DFT code", "energy_above_hull_meV_per_atom": 97, "magnetic_order": "ferrimagnetic"}, "notes_on_the_results": {"notes": ["The force constants are from frozen waves at 4 distinct wavevectors, on a superlattice that is at least 8 Å across. The softest waves were calculated again with more k-points. One more wave was calculated, where the interpolation was imaginary.", "It isn't settled whether any mode is imaginary. The lowest calculated mode is 5i cm⁻¹ at L. That mode's stiffness is within the calculation's noise of zero. It has 41% of its kinetic energy on Ge, 32% on Fe and 26% on Mn. Mn moves furthest.", "The sums over the modes don't count as values, since they need every mode to be real, which is in doubt. With every imaginary mode, which is 0.7% of all, taken as a real one of the same size, the sums over the zone give a mean frequency of 183 cm⁻¹, a zero-point energy of 34.0 meV per atom, and at 298 K an entropy of 31.4 and a heat capacity of 23.2 J/(K·mol of atoms).", "The dispersion's lines are in the reciprocal axes of the conventional cell, and run from Γ up to the wave that doubles the primitive cell. A point with * is interpolated, which is least sure for the lowest branches, and can make a real mode imaginary. On a superlattice under 10 Å across, a low mode with * can be off by half or more, as one was in our test of HfVGe. Here the interpolation may well make the lowest modes too soft.", "The remaining notes are on the crystal's structure and ground state.", "The crystal's relaxation began in space group P6_3/mmc with 6 atoms in the primitive cell, and didn't keep that symmetry.", "The crystal lies 97 meV per atom above another structure of this formula, one built by analogy with a form of MnNiGe, in space group Pnma.", "Against the structure on which the magnetic orders were first compared, the lowest one's relaxation strains the crystal by up to 1.3% and shifts atoms by up to 0.26 Å."]}, "run_times": {"this_property": ["Our DFT code, r²SCAN single point, 2 runs (6 atoms, 1,152 k-points, spin-polarised): 19 to 44 s each on 4 vCPUs (AMD EPYC).", "Our DFT code, r²SCAN single point, 32 runs (spin-polarised): from 28 s (6 atoms, 1,152 k-points) to 3.9 min (24 atoms, 288 k-points) on 16 vCPUs (AMD EPYC), summing to 52 min.", "Our DFT code, r²SCAN single point, 6 runs (12 atoms, 1,620 k-points, spin-polarised): 6.8 to 10 min each on 16 vCPUs (AMD EPYC), summing to 48 min.", "phonopy, phonon spectrum and thermal properties from given force constants (6 atoms): 1 s on 4 vCPUs (AMD EPYC).", "phonopy, phonon density of states from given force constants (6 atoms): 2 s on 4 vCPUs (AMD EPYC).", "phonopy, phonon dispersion from given force constants (6 atoms): 1 s on 4 vCPUs (AMD EPYC).", "Together these used 27 vCPU-hours."]}}